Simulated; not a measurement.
{"material": "amorphous SiO₂/largely crystalline HfO₂ with an oxide layer of 75% Ba and 25% Ga", "family": "dipole layers between amorphous silica and largely crystalline hafnia", "design": {"dopant": "Ba", "codopant": "Ga", "share": 25}, "added_cations_1e14_per_cm2": {"Ba": 5.44, "Ga": 1.81}, "method": "Learned potentials made this structure. NEP89 quenched the two films, and PET-MAD relaxed them, and then, with every mass set to 25 u, melted the middle of the stack at 5000 K, held it at 3200 K for 4.5 ps, cooled it to 1400 K in 9 ps and then to 100 K, and relaxed it. r²SCAN at 500 eV (PAW, Γ point, dipole correction) then relaxed it for up to 12 steps, towards 0.12 eV/Å. Atoms tagged 0 stayed where the potentials put them, and those tagged 2 moved as one body. The undoped stacks' and crystalline oxides' values were calculated beforehand in the DFT code, with the same PAW files. A threshold shift is the vacuum step of a blank, which is the same stack with a layer of HfO₂, less this stack's.", "check_against_measurements": "This method missed its check: for six elements, differences between mean shifts were 0.32 V off, where 0.25 was allowed and predicting no change gives 0.44. That supports a large change's direction, and not its size. The other quantities are unchecked. No measured shift was compared for Ba. No measured shift was compared for Ga.", "limits": "There is no silicon channel, gate metal or fixed charge, and the layer was put at the interface by hand. The potentials have no explicit long-range electrostatics. PET-MAD's energies favour large dipoles more than r²SCAN's do, so it probably exaggerates differences between layers. The slab's free faces can set its gap. The melt's height is fixed by an assumed volume for each oxide, which the added thickness mostly repeats.", "note": "This is one small glass. Its step scatters from glass to glass by 0.6 to 1.2 V, depending on the layer, so only the mean of many is a prediction. A state's shares are as the DFT code divides it among the atoms, and another division would give other shares.", "zero_of_the_shifts": "The blank only adds HfO₂ to HfO₂, which should shift nothing, yet its vacuum step lies 0.26 ± 0.05 V from that of the stack with no layer, for an unknown cause. So the zero of these shifts is unsure by about that much, and those from the blank were mostly more negative than the measured ones.", "threshold_shift_of_all_cells_V": {"mean": -0.986, "standard_error": 0.088, "cells": 128, "mean_from_the_stack_with_no_layer": -0.721}, "r2SCAN": {"vacuum_step_hafnia_less_silica_eV": 0.22, "slab_gap_eV": 3.637, "highest_filled_state_shares": {"O": 0.95, "Si": 0.0, "Hf": 0.01, "Ga": 0.02, "Ba": 0.03}, "lowest_empty_state_shares": {"O": 0.65, "Si": 0.2, "Hf": 0.04, "Ga": 0.01, "Ba": 0.1}, "threshold_shift_V": -2.223, "largest_force_left_eV_per_angstrom": 0.213, "dopants": {"Ba": {"effective_coordination_number": 4.86, "oxygen_bond_angstrom": 2.656, "share_of_its_oxygens_on_Si": 0.29, "share_of_its_oxygens_on_Hf": 0.62}, "Ga": {"effective_coordination_number": 4.23, "oxygen_bond_angstrom": 1.884, "share_of_its_oxygens_on_Si": 0.11, "share_of_its_oxygens_on_Hf": 0.67}}, "Si_O_Si_bridges": 46, "oxygens_on_one_Si": 4, "O_O_bonds": 0}, "structure_from_the_learned_potentials": {"cell_angstrom": [10.5, 10.5, 30.0], "elements": "O O Si O Si Si Si O O O O Si O O O O O O O Si O Si O Si O Si Si O O Si O Si O O O O O Si O O Si O Si Si O O Si O O O O Si Si O O O Si O Si O O O O O O O O Si O Si Si O Hf O O Hf O Hf O O Hf O Hf O O O O O Hf Hf O O Hf O O O O Hf O O Hf O O O O O O O Hf Hf O O O O Hf O Hf O Hf Hf O O Hf Hf Hf O O Hf O O Hf O Hf O O O O Hf O Hf O O O O O Ga O Ga Ba O Ba Ba O Ba O O Ba Ba O O O", "tags": "01110001101101101001010101101101101111000100010111111011000110001001110122111111122221211221121121211211112212212122222112221121222221112211212111111111111111111", "positions_angstrom": [[1.367, 3.552, 9.145], [1.453, 5.015, 11.398], [6.784, 5.018, 9.648], [4.436, 4.713, 13.132], [2.68, 0.043, 7.35], [1.785, 3.06, 7.649], [7.221, 2.867, 6.034], [5.367, 7.053, 12.868], [8.953, 9.716, 11.023], [1.906, 1.447, 7.582], [6.686, 8.448, 11.206], [5.457, 7.434, 11.287], [5.672, 4.278, 8.737], [0.567, 8.968, 14.138], [5.939, 5.819, 15.088], [3.459, 10.0, 8.696], [8.616, 2.475, 15.46], [0.466, 3.497, 6.724], [2.461, 7.602, 8.676], [1.544, 2.445, 13.181], [6.526, 1.433, 5.633], [10.328, 7.704, 13.329], [8.234, 2.994, 7.386], [7.408, 9.781, 10.687], [9.153, 5.465, 6.656], [5.731, 5.612, 13.543], [8.325, 1.678, 14.11], [6.089, 9.77, 6.867], [6.83, 0.566, 11.421], [5.861, 0.881, 12.696], [8.081, 5.749, 8.974], [10.473, 9.282, 10.955], [1.203, 2.453, 11.586], [5.876, 3.805, 6.247], [9.236, 0.334, 13.886], [0.109, 7.852, 11.72], [5.904, 6.055, 10.546], [1.887, 3.625, 10.657], [10.291, 7.312, 7.969], [7.688, 7.738, 7.444], [4.943, 3.433, 7.557], [7.618, 7.623, 16.548], [8.811, 6.591, 7.777], [9.366, 3.856, 6.504], [3.839, 0.305, 6.202], [4.029, 8.078, 10.788], [5.399, 0.698, 6.599], [3.491, 3.505, 10.898], [8.882, 7.555, 13.891], [7.068, 4.849, 13.009], [1.111, 1.202, 14.106], [0.491, 5.033, 12.689], [8.107, 4.016, 12.084], [5.242, 8.067, 8.657], [7.498, 3.913, 10.616], [9.465, 4.925, 12.181], [3.756, 8.474, 9.228], [8.5, 3.417, 5.114], [6.584, 8.789, 8.034], [5.46, 2.42, 12.285], [0.7, 6.318, 13.666], [1.533, 9.385, 7.053], [3.312, 3.668, 7.347], [7.314, 9.8, 9.083], [6.79, 1.124, 14.086], [0.505, 9.265, 9.446], [5.182, 1.82, 7.789], [0.263, 10.443, 13.524], [8.515, 2.627, 12.781], [4.162, 3.313, 12.379], [1.046, 8.33, 8.232], [0.674, 10.358, 11.956], [8.392, 9.614, 23.351], [4.894, 0.549, 24.879], [3.13, 3.987, 19.217], [1.381, 0.105, 19.496], [3.181, 9.236, 19.115], [4.795, 5.305, 19.529], [8.397, 9.326, 21.262], [3.486, 8.376, 16.063], [10.152, 2.698, 20.78], [10.139, 5.482, 23.07], [1.387, 4.363, 23.355], [3.142, 0.226, 23.067], [3.14, 5.473, 23.061], [1.193, 5.151, 17.294], [10.142, 0.231, 23.059], [8.415, 4.073, 21.205], [1.384, 5.325, 19.309], [6.642, 6.949, 24.452], [1.39, 0.548, 24.88], [6.631, 6.546, 19.173], [4.946, 0.111, 19.435], [1.387, 2.99, 24.83], [3.117, 6.517, 19.111], [10.07, 6.542, 19.101], [4.886, 2.991, 24.834], [8.41, 5.267, 19.484], [3.139, 2.947, 22.873], [4.868, 9.337, 21.153], [6.64, 2.668, 20.806], [8.389, 5.802, 24.886], [1.365, 6.813, 20.875], [10.075, 1.267, 19.127], [1.367, 4.084, 21.158], [3.096, 1.239, 19.274], [10.14, 8.204, 22.873], [6.64, 8.203, 22.869], [6.617, 7.929, 20.744], [10.141, 6.952, 24.458], [4.891, 5.8, 24.875], [4.864, 6.814, 20.953], [10.142, 2.955, 22.872], [8.401, 1.531, 21.09], [3.142, 6.946, 24.448], [3.141, 8.199, 22.865], [10.142, 1.698, 24.453], [6.642, 0.23, 23.062], [6.642, 1.696, 24.457], [3.114, 2.678, 20.749], [6.775, 1.323, 19.106], [8.392, 0.548, 24.879], [1.391, 9.613, 23.351], [3.141, 1.696, 24.458], [10.122, 7.868, 20.746], [6.569, 3.994, 19.356], [8.39, 8.243, 24.825], [3.123, 7.912, 20.687], [4.89, 8.241, 24.823], [8.393, 2.99, 24.827], [4.89, 4.358, 23.355], [6.642, 5.478, 23.064], [8.391, 4.365, 23.357], [8.05, 4.971, 17.452], [4.826, 10.287, 13.067], [1.405, 9.33, 21.136], [1.393, 8.242, 24.824], [4.892, 9.612, 23.351], [4.935, 1.562, 20.904], [8.381, 0.088, 19.697], [1.393, 5.801, 24.881], [5.109, 5.252, 17.479], [6.636, 2.951, 22.876], [8.37, 6.8, 20.96], [10.014, 9.258, 19.228], [3.18, 9.743, 17.167], [0.804, 3.8, 13.748], [6.653, 6.275, 17.257], [0.372, 2.619, 17.002], [1.472, 10.451, 17.386], [5.846, 8.96, 15.077], [6.241, 2.782, 17.035], [6.715, 9.334, 19.289], [3.156, 5.972, 15.971], [10.11, 3.956, 19.209], [4.837, 4.066, 21.237], [8.734, 5.355, 15.136], [10.103, 8.121, 16.954], [4.77, 0.214, 17.356], [1.332, 1.554, 20.983], [3.118, 2.595, 13.39]]}, "structure_after_r2SCAN": {"cell_angstrom": [10.5, 10.5, 30.0], "elements": "O O Si O Si Si Si O O O O Si O O O O O O O Si O Si O Si O Si Si O O Si O Si O O O O O Si O O Si O Si Si O O Si O O O O Si Si O O O Si O Si O O O O O O O O Si O Si Si O Hf O O Hf O Hf O O Hf O Hf O O O O O Hf Hf O O Hf O O O O Hf O O Hf O O O O O O O Hf Hf O O O O Hf O Hf O Hf Hf O O Hf Hf Hf O O Hf O O Hf O Hf O O O O Hf O Hf O O O O O Ga O Ga Ba O Ba Ba O Ba O O Ba Ba O O O", "tags": "01110001101101101001010101101101101111000100010111111011000110001001110122111111122221211221121121211211112212212122222112221121222221112211212111111111111111111", "positions_angstrom": [[1.367, 3.552, 9.145], [1.408, 4.988, 11.364], [6.755, 5.066, 9.672], [4.41, 4.907, 12.75], [2.68, 0.043, 7.35], [1.785, 3.06, 7.649], [7.221, 2.867, 6.034], [5.408, 7.19, 12.923], [8.954, 10.059, 10.94], [1.906, 1.447, 7.582], [6.784, 8.492, 11.231], [5.509, 7.518, 11.329], [5.672, 4.278, 8.737], [0.489, 9.032, 14.115], [5.434, 5.604, 15.112], [3.459, 10.0, 8.696], [8.438, 2.382, 15.515], [0.466, 3.497, 6.724], [2.461, 7.602, 8.676], [1.532, 2.527, 13.219], [6.526, 1.433, 5.633], [10.261, 7.725, 13.411], [8.234, 2.994, 7.386], [7.395, 9.876, 10.683], [9.153, 5.465, 6.656], [5.595, 5.688, 13.551], [8.218, 1.664, 14.111], [6.089, 9.77, 6.867], [6.628, 0.597, 11.349], [5.741, 0.925, 12.679], [8.081, 5.749, 8.974], [10.395, 9.373, 10.948], [1.176, 2.452, 11.629], [5.876, 3.805, 6.247], [9.255, 0.441, 13.79], [-0.261, 7.974, 11.775], [5.904, 6.154, 10.525], [1.855, 3.589, 10.664], [10.291, 7.312, 7.969], [7.688, 7.738, 7.444], [4.943, 3.433, 7.557], [6.611, 7.787, 16.492], [8.811, 6.591, 7.777], [9.366, 3.856, 6.504], [3.839, 0.305, 6.202], [4.078, 8.155, 10.796], [5.399, 0.698, 6.599], [3.455, 3.396, 10.832], [8.972, 7.384, 14.231], [7.032, 5.012, 13.145], [1.162, 1.233, 14.103], [0.442, 5.083, 12.656], [8.012, 4.142, 12.192], [5.242, 8.067, 8.657], [7.408, 4.007, 10.715], [9.407, 4.994, 12.195], [3.756, 8.474, 9.228], [8.5, 3.417, 5.114], [6.584, 8.789, 8.034], [5.458, 2.523, 12.398], [0.778, 6.411, 13.508], [1.533, 9.385, 7.053], [3.312, 3.668, 7.347], [7.314, 9.8, 9.083], [6.736, 0.983, 14.023], [0.505, 9.265, 9.446], [5.182, 1.82, 7.789], [0.278, 10.502, 13.486], [8.373, 2.736, 12.877], [4.142, 3.394, 12.316], [1.046, 8.33, 8.232], [0.735, 10.359, 11.93], [7.396, 9.514, 23.272], [3.898, 0.449, 24.799], [2.123, 3.916, 19.073], [0.366, -0.0, 19.505], [2.187, 9.173, 19.078], [3.851, 5.252, 19.407], [7.393, 9.244, 21.175], [2.577, 8.269, 16.025], [9.163, 2.642, 20.693], [9.143, 5.382, 22.99], [0.391, 4.262, 23.276], [2.146, 0.126, 22.987], [2.144, 5.373, 22.981], [0.237, 5.134, 17.156], [9.146, 0.131, 22.979], [7.436, 3.997, 21.11], [0.39, 5.293, 19.234], [5.645, 6.849, 24.372], [0.393, 0.448, 24.8], [5.682, 6.516, 19.049], [3.966, 0.053, 19.346], [0.391, 2.89, 24.75], [2.162, 6.454, 19.011], [9.098, 6.517, 19.0], [3.89, 2.891, 24.754], [7.444, 5.237, 19.417], [2.143, 2.847, 22.794], [3.869, 9.253, 21.064], [5.646, 2.609, 20.715], [7.392, 5.701, 24.806], [0.388, 6.728, 20.785], [9.115, 1.218, 19.061], [0.394, 4.012, 21.059], [2.028, 1.209, 19.149], [9.144, 8.104, 22.793], [5.644, 8.103, 22.789], [5.639, 7.867, 20.652], [9.145, 6.852, 24.378], [3.894, 5.7, 24.795], [3.91, 6.72, 20.859], [9.146, 2.855, 22.792], [7.404, 1.465, 21.018], [2.145, 6.846, 24.369], [2.144, 8.099, 22.785], [9.146, 1.598, 24.374], [5.646, 0.13, 22.982], [5.645, 1.596, 24.377], [2.114, 2.624, 20.654], [5.794, 1.291, 19.003], [7.396, 0.448, 24.8], [0.394, 9.513, 23.271], [2.145, 1.596, 24.378], [9.135, 7.797, 20.676], [5.634, 3.952, 19.263], [7.394, 8.143, 24.746], [2.166, 7.815, 20.63], [3.894, 8.141, 24.743], [7.396, 2.89, 24.748], [3.894, 4.258, 23.275], [5.645, 5.378, 22.984], [7.395, 4.265, 23.278], [7.152, 4.984, 17.356], [4.538, 10.496, 13.004], [0.426, 9.226, 21.09], [0.397, 8.142, 24.744], [3.896, 9.512, 23.271], [3.928, 1.495, 20.784], [7.394, 0.045, 19.637], [0.397, 5.7, 24.801], [4.243, 5.195, 17.369], [5.64, 2.851, 22.797], [7.391, 6.721, 20.889], [9.042, 9.228, 19.212], [2.177, 9.578, 17.161], [0.727, 3.862, 13.75], [5.794, 6.266, 17.034], [0.113, 2.398, 17.148], [0.467, 10.27, 17.336], [4.851, 9.165, 15.208], [5.584, 2.894, 16.926], [5.714, 9.309, 19.225], [2.325, 5.882, 15.944], [9.167, 3.919, 19.12], [3.847, 3.99, 21.113], [8.696, 5.092, 15.475], [9.082, 8.318, 16.803], [3.737, 0.118, 17.284], [0.337, 1.47, 20.945], [3.093, 2.823, 13.432]]}, "run_times": ["melt and quench of 2 cells with the learned potential PET-MAD, 64 runs (161 atoms): 2,061 to 5,702 s each on 4 vCPUs (AMD EPYC, Intel Xeon).", "r²SCAN relaxation, 128 runs (161 atoms): 118 to 1,322 s each on 16 vCPUs (AMD EPYC, Intel Xeon).", "HSE06 single point, 4 runs (161 atoms): 533 to 965 s each on 16 vCPUs (AMD EPYC, Intel Xeon)."]}